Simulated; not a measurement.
{"formula": "Ag5Zn2Sn", "space_group": "Immm", "property": "plasma frequency and Fermi velocity", "method": {"name": "r²SCAN", "program": "The DFT code and BoltzTraP2 26.3.1", "known_error": "In our tests on 28 metals, its plasma frequencies missed the measured ones by 13% in the median and were mostly too high, most of all in the magnets Fe and FeSn, at 1.7 and 2.6 times the measured."}, "notes": ["BoltzTraP2 interpolated the bands from 14450 irreducible k-points. The sums over the Fermi surface are at 300 K, without spin–orbit coupling. The plasma frequency is Drude's, unscreened. All electrons are taken to have one mean free path λ, which isn't calculated. Correlations that make electrons heavier are left out.", "The remaining notes are on the crystal's structure and ground state.", "r²SCAN puts grey tin, the reference for Sn, about 0.1 eV per atom too far below white tin, the metal (against the real difference in Mehl et al., arXiv:2010.07168). So a metal's formation energy can be about 0.1 eV too high for each Sn atom, as our fit to measured intermetallics also finds, with a wide scatter. That changes its energy above the hull only where elemental Sn is a competing phase."], "structure": {"cell": {"a": 2.987, "b": 8.761, "c": 10.819}, "sites": [["Ag", "2a", 0, 0, 0], ["Ag", "8l", 0, 0.2701, 0.3645], ["Zn", "4i", 0, 0, 0.2443], ["Sn", "2d", 0.5, 0, 0.5]], "relaxed_in": "r²SCAN", "starting_structure": "a calculated one from the Alexandria database"}, "values": {"plasma_frequency_eV": 7.27, "rms_fermi_velocity_1e5_m_per_s": 11.3, "resistivity_times_mean_free_path_1e-16_ohm_m2": 11.0, "lowest_plasma_frequency_eV": 6.74, "highest_plasma_frequency_eV": 7.78, "resistivity_times_mean_free_path_along_best_axis_1e-16_ohm_m2": 9.6, "resistivity_times_mean_free_path_along_worst_axis_1e-16_ohm_m2": 12.4}, "ground_state": {"method": "r²SCAN", "program": "dft", "energy_above_hull_meV_per_atom": 72, "magnetic_order": "none"}, "notes_on_the_results": {"notes": ["The plasma frequency is 7.78 eV along a, 7.25 along c and 6.74 along b, with a root mean square of 7.27. On their own k-mesh, these sums have 0.28 states per eV and atom at the Fermi level.", "The resistivity times λ is 9.60 × 10⁻¹⁶ Ω m² along a, 11.5 along c and 12.4 along b, with a harmonic mean of 11.0."]}, "run_times": {"this_property": ["r²SCAN single point with band energies (8 atoms, 375 k-points, bands at 102 k-points): 22 s on 4 vCPUs (AMD EPYC).", "r²SCAN single point with band energies, 27 runs (8 atoms, 375 k-points): from 10 s (bands at 259 k-points) to 43 s (bands at 1,008 k-points) on 16 vCPUs (AMD EPYC), summing to 7.5 min.", "BoltzTraP2, band interpolation and Boltzmann transport, 4 runs (8 atoms): from 8 s (4 bands, 102 irreducible k-points) to 30 s (5 bands, 1,781 irreducible k-points) on 4 vCPUs (AMD EPYC), summing to 70 s.", "BoltzTraP2, band interpolation and Boltzmann transport, 2 runs (8 atoms, 5 bands): 81 s (5,040 irreducible k-points) and 13 min (14,450 irreducible k-points) on 32 vCPUs.", "Together these used 9.5 vCPU-hours."]}}